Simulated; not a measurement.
{"formula": "C30H26N12S2", "space_group": "P-1", "property": "orbital make-up of the electronic states", "method": {"name": "r²SCAN+rVV10, with Löwdin's projections of the states", "program": "our DFT code", "known_error": "In our tests on 61 crystals, our DFT code and VASP agreed within 0.05 eV on a centre and 1 point on a share nine times in ten, but another choice of orbitals often changes a share by 10 to 60% of itself, and typically moves a centre by 0.1 eV, or by 0.3 for an early metal's d and 0.7 for a metal's p."}, "notes": ["Our DFT code projects the states on free atoms' orbitals, made orthogonal by Löwdin's method, and our own script averages over energy, so counts and shares are approximate.", "A shell's centre is the mean energy of the middle 80% of its filled states, over all its element's atoms, and its marks are the means around their 10% and 90% points. Its count includes its share of the bonds, so a formally empty shell has one too.", "Energies are from the valence-band top, and states are counted down to −12 eV. A shell may have gaps between its marks, so its centre is a mean and needn't be a level. Weight in a distant band can pull a mark far out, and the centre too.", "The shares of the highest filled and the lowest empty state are means over any states that are degenerate with them. Those within 0.3 eV can differ, since a flatter band nearby can outweigh that state.", "The rest of the states lies in shells that aren't named, such as most elements' outer s, or in no orbital, as between the atoms."], "caution": "Some of these results are doubtful; see the notes after them.", "values": {"filled_shells": {"C 2p": {"electrons_per_atom": 2.6, "centre_eV": -5.42, "lower_mark_eV": -10.0, "upper_mark_eV": -2.0}, "H 1s": {"electrons_per_atom": 0.7, "centre_eV": -6.0, "lower_mark_eV": -10.3, "upper_mark_eV": -2.7}, "N 2p": {"electrons_per_atom": 3.5, "centre_eV": -5.31, "lower_mark_eV": -9.8, "upper_mark_eV": -1.7}, "S 3p": {"electrons_per_atom": 4.4, "centre_eV": -1.36, "lower_mark_eV": -4.8, "upper_mark_eV": -0.1}}, "shares_within_0.3_eV_of_the_valence_band_top_percent": {"S 3p": 51, "C 2p": 23, "N 2p": 23, "H 1s": 2, "the rest": 1}, "shares_within_0.3_eV_of_the_conduction_band_bottom_percent": {"C 2p": 50, "N 2p": 48, "the rest": 2}, "shares_of_the_highest_filled_state_percent": {"S 3p": 38, "N 2p": 35, "C 2p": 25, "H 1s": 1, "the rest": 1}, "shares_of_the_lowest_empty_state_percent": {"C 2p": 63, "N 2p": 35, "the rest": 2}}, "structure": {"cell": {"a": 5.96, "b": 8.242, "c": 15.167, "alpha": 87.19, "beta": 80.35, "gamma": 73.19}, "sites": [["C", "2i", -0.0017, 0.2485, 0.28], ["C", "2i", 0.0108, 0.9728, 0.2259], ["C", "2i", 0.0843, 0.1302, 0.5092], ["C", "2i", 0.1017, 0.3949, 0.2764], ["C", "2i", 0.1119, 0.1072, 0.2241], ["C", "2i", 0.1326, 0.8809, 0.4406], ["C", "2i", 0.1751, 0.2698, 0.5186], ["C", "2i", 0.1967, 0.024, 0.7165], ["C", "2i", 0.1987, 0.2222, 0.9466], ["C", "2i", 0.2113, 0.7498, 0.6625], ["C", "2i", 0.2201, 0.4198, 0.1817], ["C", "2i", 0.2741, 0.7537, 0.3776], ["C", "2i", 0.3074, 0.8849, 0.6601], ["C", "2i", 0.336, 0.1015, 0.1651], ["C", "2i", 0.4131, 0.2597, 0.1475], ["H", "2i", 0.0383, 0.4908, 0.6994], ["H", "2i", 0.0967, 0.8674, 0.1805], ["H", "2i", 0.0862, 0.4518, 0.1376], ["H", "2i", 0.2171, 0.4658, 0.9471], ["H", "2i", 0.2336, 0.3723, 0.3216], ["H", "2i", 0.2759, 0.1272, 0.7167], ["H", "2i", 0.2512, 0.9674, 0.9357], ["H", "2i", 0.301, 0.6397, 0.6203], ["H", "2i", 0.2961, 0.5257, 0.1799], ["H", "2i", 0.4714, 0.882, 0.6161], ["H", "2i", 0.4676, 0.3134, 0.89], ["H", "2i", 0.4283, 0.7546, 0.8215], ["H", "2i", 0.469, 0.2703, 0.0754], ["N", "2i", 0.2143, 0.0115, 0.4502], ["N", "2i", 0.25, 0.3826, 0.5248], ["N", "2i", 0.2999, 0.3455, 0.924], ["N", "2i", 0.328, 0.0634, 0.919], ["N", "2i", 0.3929, 0.652, 0.3268], ["N", "2i", 0.4592, 0.9541, 0.1336], ["S", "2i", 0.0775, 0.7443, 0.9941]], "relaxed_in": "r²SCAN+rVV10", "starting_structure": "a measured one from the Crystallography Open Database"}, "ground_state": {"method": "r²SCAN+rVV10", "program": "our DFT code", "energy_above_hull_meV_per_atom": 260, "magnetic_order": "none"}, "notes_on_the_results": {"notes": ["What a shell has below the lowest energy that is counted, as in the 2s bands of N, O and F, is left out, so its count can be short. That limit may run through a band here, so the marks and centres of C 2p and H 1s may depend on it.", "The remaining notes are on the crystal's structure and ground state.", "In our tests on crystals of molecules, so narrow a gap in r²SCAN+rVV10 was typically 25 to 40% narrower than HSE06's, which may itself be too narrow."]}, "run_times": {"this_property": ["Our DFT code, r²SCAN+rVV10 single point with density of states (70 atoms, 60 k-points, 280-point k-mesh for the density of states): 3.8 min on 16 vCPUs (Intel Xeon)."]}}